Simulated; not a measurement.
{"formula": "NaLaRhH5", "space_group": "P4/nmm", "property": "electric field gradients and quadrupole couplings", "method": {"name": "r²SCAN", "program": "dft", "known_error": "In our tests on 74 crystals, 83 quadrupole couplings of various elements lay typically 10% from the measured ones, and within 25% four times in five, though small ones can be far off."}, "notes": ["The gradients are for atoms at rest. Vzz is the tensor's principal value of largest size. A coupling is the size of eQVzz/h, for the isotope's tabulated quadrupole moment Q (Stone, IAEA, INDC(NDS)-0833, 2021). A site's number counts its element's sites in the structure's order.", "Our tests had no ²H."], "caution": "The crystal's structure or ground state is in some doubt; see the notes after the results.", "values": {"sites": {"Na": {"Vzz_1e21_V_per_m2": 0.37, "asymmetry": 0.0, "Vzz_axis": "along c", "isotope": "23Na", "quadrupole_coupling_size_MHz": 0.941, "highest_NQR_line_MHz": 0.47}, "La": {"Vzz_1e21_V_per_m2": -3.48, "asymmetry": 0.0, "isotope": "139La", "quadrupole_coupling_size_MHz": 17.3, "highest_NQR_line_MHz": 3.72}, "Rh": {"Vzz_1e21_V_per_m2": -5.46, "asymmetry": 0.0}, "H1": {"Vzz_1e21_V_per_m2": 0.83, "asymmetry": 0.0, "isotope": "2H", "quadrupole_coupling_size_MHz": 0.057, "highest_NQR_line_MHz": 0.043}, "H2": {"Vzz_1e21_V_per_m2": 0.92, "asymmetry": 0.12, "isotope": "2H", "quadrupole_coupling_size_MHz": 0.063, "highest_NQR_line_MHz": 0.049}}}, "structure": {"origin_choice": 2, "cell": {"a": 5.197, "c": 7.561}, "sites": [["Na", "2a", 0.75, 0.25, 0], ["La", "2b", 0.75, 0.25, 0.5], ["Rh", "2c", 0.25, 0.25, 0.2648], ["H", "2c", 0.25, 0.25, 0.0427], ["H", "8j", 0.0231, 0.0231, 0.2615]], "relaxed_in": "r²SCAN", "starting_structure": "a calculated one, made by putting other elements into a structure from the Materials Project or the Crystallography Open Database and relaxing it with the learned potential PET-OMat"}, "ground_state": {"method": "r²SCAN", "program": "dft", "energy_above_hull_meV_per_atom": 56, "magnetic_order": "none"}, "notes_on_the_results": {"notes": ["The remaining notes are on the crystal's structure and ground state.", "In r²SCAN, a gap as narrow as this crystal's is often half the real one, or less."]}, "run_times": {"this_property": ["r²SCAN single point with electric field gradients (16 atoms, 245 k-points): 17 s on 4 vCPUs (Intel Xeon)."]}}